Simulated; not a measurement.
{"material": "amorphous Si₅₅Al₄₅ oxynitride with 38% N", "nominal_atomic_percent": {"Al": 18.06, "N": 22.75, "O": 37.12, "Si": 22.07}, "how_its_cells_were_made": "The learned potential PET-MAD-S 1.6 cooled 6 melts of about 100 atoms (starting temperature 3800 to 4300 K) at 83 to 95 K/ps, with its pressure corrected to DFT's, to 45% of their starting temperature, and then to 300 K in a few ps. VASP, in r²SCAN+rVV10 without spin, then relaxed each glass's atoms and volume at 0 K. Springs kept the hot anions from pairing. So fast a quench leaves more disorder than a real glass has, and the composition may really crystallise or unmix.", "cell": "Number 2 of 6. One cell's values scatter about the glass's.", "atoms_in_the_cell": {"Al": 17, "N": 23, "O": 37, "Si": 23}, "structure": {"method": "A learned potential's quench, last relaxed in r²SCAN+rVV10 by our DFT code.", "cubic_cell_side_angstrom": 10.477, "positions_angstrom": {"Al": [[4.2, 4.19, 0.03], [2.35, 0.19, 3.76], [7.24, 10.35, 2.0], [6.88, 3.75, 5.2], [4.64, 3.87, 3.22], [8.37, 7.92, 3.88], [2.81, 7.29, 6.79], [6.12, 7.38, 1.46], [8.11, 7.56, 7.25], [4.82, 9.11, 5.06], [7.98, 0.36, 4.95], [6.94, 5.87, 9.6], [6.38, 6.32, 4.77], [2.07, 0.32, 1.1], [10.38, 1.92, 1.88], [6.8, 3.1, 8.69], [3.57, 6.82, 3.64]], "N": [[3.45, 0.74, 8.18], [8.56, 9.76, 3.39], [6.05, 1.2, 2.55], [2.7, 5.22, 0.76], [4.14, 7.24, 1.87], [8.61, 4.44, 4.95], [1.12, 9.26, 4.33], [8.63, 4.46, 2.13], [0.85, 0.5, 2.56], [4.73, 3.34, 1.52], [8.71, 5.27, 9.93], [2.34, 1.11, 5.59], [2.79, 3.21, 9.78], [6.12, 10.34, 5.1], [7.2, 6.91, 2.97], [7.91, 2.79, 10.17], [6.19, 4.69, 3.69], [2.04, 6.66, 5.15], [0.9, 10.41, 7.38], [1.36, 0.94, 10.03], [5.54, 4.52, 9.02], [5.89, 9.14, 1.81], [4.55, 2.47, 4.53]], "O": [[6.78, 7.66, 10.2], [7.3, 6.3, 7.96], [9.95, 2.48, 6.28], [6.39, 5.59, 0.95], [3.33, 5.04, 3.67], [3.85, 6.07, 7.38], [9.8, 0.43, 5.2], [6.11, 1.53, 8.45], [0.14, 3.42, 0.68], [0.83, 5.1, 9.29], [9.98, 7.13, 8.42], [3.01, 9.35, 1.04], [9.96, 2.59, 3.39], [4.66, 1.01, 0.09], [3.45, 9.06, 6.34], [7.66, 7.53, 5.52], [7.84, 9.04, 8.1], [3.76, 9.45, 3.61], [5.39, 9.51, 8.95], [2.12, 3.69, 5.42], [1.4, 2.39, 7.67], [1.95, 7.94, 8.14], [9.94, 7.23, 3.98], [9.84, 4.9, 7.28], [9.0, 1.03, 1.24], [5.86, 5.02, 6.11], [7.62, 3.38, 7.1], [9.35, 0.9, 8.94], [1.38, 7.39, 0.19], [3.25, 1.15, 2.24], [0.0, 9.17, 9.69], [4.88, 7.35, 4.76], [1.87, 7.14, 2.73], [7.24, 2.02, 4.78], [7.43, 10.3, 10.43], [4.09, 3.36, 7.02], [0.57, 4.85, 3.67]], "Si": [[0.66, 1.43, 6.48], [4.74, 1.69, 1.57], [0.8, 7.85, 9.24], [5.79, 1.32, 4.22], [8.9, 3.97, 0.49], [4.26, 8.99, 2.0], [0.99, 7.63, 4.1], [2.52, 6.81, 1.2], [2.31, 1.88, 8.93], [9.07, 3.8, 6.44], [8.4, 1.19, 10.21], [4.84, 4.81, 7.41], [7.16, 5.29, 2.41], [4.93, 0.6, 9.01], [9.55, 4.12, 3.58], [9.85, 5.52, 8.75], [1.61, 4.23, 10.4], [2.6, 10.37, 6.96], [3.35, 2.65, 5.74], [6.88, 9.08, 9.38], [0.29, 0.11, 9.0], [10.27, 10.18, 3.75], [1.9, 5.0, 4.54]]}}, "density": {"method": "The volume that VASP's r²SCAN+rVV10 gave after the learned potential's quench.", "known_error": "It was 4% from the measured density (root mean square) in 45 oxide glasses and dense films.", "g_per_cm3": 2.91}, "thermal_conductivity": {"method": "Calculated by the harmonic theory of Allen and Feldman, in r²SCAN+rVV10 without spin, by our plane-wave PAW DFT code. That relaxed the cell's atoms again at its volume, to 0.003 eV/Å, and found its force constants by perturbation theory, at 500 eV and Γ. They were interpolated to 4×4×4 wavevectors, with the long-ranged forces of the Born charges. A mode's diffusivity sums its couplings to the others by the heat flux, and we gave that sum's delta function a Gaussian's standard deviation of 1.6 meV, which is four spacings of the lower half of the modes. The modes have Bose–Einstein statistics, and the structure is frozen at every temperature. Anharmonicity, the long free paths of sound waves, any electrons' heat and a film's interfaces are left out.", "known_error": "It usually reads low, and it failed its check on films. For about 55 bulk oxide glasses at room temperature, it gave a median 0.8 of the measured value, and 0.65 to 1.1 for eight in ten. About a quarter of those were measured as diffusivities, which we multiplied by our own heat capacities. For 19 oxide and nitride films the median was 0.8 too, but that range was 0.5 to 1.6, and it predicted the changes between one laboratory's films no better than assuming none. In–Zn and In–Ga–Zn oxides read 0.45 to 0.75, and no oxide of Hf or Zr could be checked. Other temperatures are nearly unchecked, and the cold values can be much lower still, as Si₃N₄'s was at 100 K.", "cautions": ["Some of these results are doubtful; see the notes after them."], "at_300_k_w_per_m_k": 1.27, "along_x_y_and_z_at_300_k_w_per_m_k": [1.27, 1.37, 1.16], "by_temperature_w_per_m_k": {"100 K": 0.512, "150 K": 0.79, "200 K": 0.997, "250 K": 1.15, "300 K": 1.27, "400 K": 1.42, "500 K": 1.51, "600 K": 1.57}, "notes_on_the_results": {"cautions": ["In this cell, halving or doubling the Gaussian changes the value at 100 K by 10%."]}}, "dielectric_response": {"method": "Perturbation theory in r²SCAN+rVV10 by our DFT code, on a shifted 2×2×2 mesh, with the ions' part from the harmonic modes at Γ. One soft mode can dominate that part in a cell.", "known_error": "These weren't themselves checked against measurements. In 356 oxide cells both constants were a median 2% above those of a method in VASP, whose static constant erred by about 25% against measured oxides. That one was 1.6 to 1.8 times too high for five of nine films with much La or Zr, and only 0.4 to 0.6 of the four highest measured constants, those of Nb₂O₅, SrTa₂O₆, LaLuO₃ and a bismuth borate.", "electronic_dielectric_constant": 3.16, "static_dielectric_constant": 7.79, "mean_born_charges_e": {"Al": 2.76, "N": -2.21, "O": -1.91, "Si": 3.24}}, "run_times": ["r²SCAN+rVV10 relaxation, perturbation theory with a field and Allen–Feldman sums in our DFT code (100 atoms): 354 s on 16 vCPUs (AMD EPYC)."]}